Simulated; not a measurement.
{"formula": "C3H11AlOSi", "space_group": "C2/c", "property": "refractive index and optical absorption", "method": {"name": "r²SCAN+rVV10 by independent particles, moved to HSE06's gap, without excitons, local fields, phonons or spin–orbit coupling", "program": "dft", "known_error": "In our tests on 54 crystals with direct gaps over 1.2 eV, it missed the refractive index measured below the gap by 3% on average, while Abbe numbers were about a quarter too high, and absorption near the edge was often only half the measured."}, "notes": ["Local fields would lower the index and the absorption most for light polarised perpendicular to its chains.", "The onsets share the error of HSE06's gap. In our tests on 19 crystals other than halides to which it gave over 6 eV, HSE06 missed the measured gap, mostly an edge of absorption, by 0.65 eV on average, and was usually too narrow.", "The remaining notes are on the crystal's structure and ground state.", "The gap in r²SCAN+rVV10 is typically 20 to 30% too narrow, by our tests."], "values": {"refractive_index_at_long_wavelengths": 1.55, "electronic_permittivity": 2.4, "refractive_index_at_589_nm": 1.57, "refractive_index_at_589_nm_by_polarisation": {"along b": 1.56, "nearly perpendicular to the bc plane": 1.56, "at 4° from c": 1.58}, "birefringence_at_long_wavelengths": 0.021, "birefringence_at_589_nm": 0.023, "abbe_number": 51, "onset_of_direct_absorption_at_1_per_μm_eV": 6.9, "onset_above_band_gap_eV": 0.29, "onset_of_direct_absorption_at_10_per_μm_eV": 7.3, "direct_absorption_at_589_nm_per_μm": 0, "efficiency_of_an_ideal_solar_cell_0.5_μm_thick_by_direct_absorption_percent": 0.0}, "structure": {"cell": {"a": 19.071, "b": 7.558, "c": 9.619, "beta": 99.14}, "sites": [["Al", "8f", 0.0052, 0.1253, 0.1105], ["H", "8f", 0.0331, 0.3202, 0.0927], ["H", "8f", 0.0587, 0.1064, 0.291], ["H", "8f", 0.0707, 0.3642, 0.7894], ["H", "8f", 0.1038, 0.1744, 0.8856], ["H", "8f", 0.1127, 0.4463, 0.5078], ["H", "8f", 0.1621, 0.3438, 0.8519], ["H", "8f", 0.155, 0.2901, 0.4124], ["H", "8f", 0.1842, 0.1157, 0.2344], ["H", "8f", 0.2035, 0.3969, 0.5605], ["H", "8f", 0.207, 0.0682, 0.0674], ["H", "8f", 0.249, 0.0472, 0.7174], ["Si", "8f", 0.1288, 0.1655, 0.639], ["C", "8f", 0.1147, 0.2699, 0.8068], ["C", "8f", 0.1519, 0.3397, 0.5178], ["C", "8f", 0.1985, -0.0094, 0.6672], ["O", "8f", 0.0529, 0.0689, 0.5619]], "relaxed_in": "r²SCAN+rVV10", "starting_structure": "a measured one from the Crystallography Open Database"}, "ground_state": {"method": "r²SCAN+rVV10", "program": "dft", "energy_above_hull_meV_per_atom": 81, "magnetic_order": "none"}, "notes_on_the_results": {"notes": ["Every transition is moved up by 0.89 eV, which makes the least direct gap 6.62 eV, as in HSE06. That is also its band gap, to within 0.02 eV.", "The transition across r²SCAN+rVV10's least direct gap, at Γ, is weak: its Kane energy 2|p|²/m is 0.09 eV, as a mean over polarisations. The first transition at that point whose mean Kane energy is 1 eV or more lies 0.70 eV higher.", "Some polarisation reaches 1 per μm at 6.86 eV, and at 7.10 eV all of them do, a spread of 0.24 eV. The first polarisation lies perpendicular to the ab plane and the last along b, 90° apart.", "Up to 14 eV, the mean ε₂, smoothed, has a peak of 3.6 at 11.7 eV.", "The remaining notes are on the crystal's structure and ground state.", "Its volume ends 7% smaller than in the measured structure from which it began. The calculation leaves out thermal and zero-point expansion."]}, "run_times": {"this_property": ["HSE06 single point with band energies (68 atoms, 9 k-points, bands at 6 k-points): 42 s on 16 vCPUs (AMD EPYC).", "r²SCAN+rVV10 single point with independent-particle optics, 2 runs (68 atoms, 30 k-points): 25 s (1 k-point for the optics, 119 empty bands) and 4.7 min (175 empty bands) on 16 vCPUs (AMD EPYC).", "Together these used 92 vCPU-minutes."]}}